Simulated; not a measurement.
{"formula": "VCo6Ga5", "space_group": "Cmmm", "property": "magnetic moments under pressure", "method": {"name": "r²SCAN, from cells of slightly less and more volume with the shape and atoms relaxed, at 0 K", "program": "dft", "known_error": "In our tests of r²SCAN on three strongly magnetic metals, the net moment's fall with pressure was within 12% of the measured one in two of them, but three times too small in YFe₂, and in 29 crystals whose d ln m/d ln V was 1 or more, another meta-GGA found no magnetic order in half, and typically differed by a factor of two in the rest."}, "notes": ["The remaining notes are on the crystal's structure and ground state.", "r²SCAN puts the magnetic metals Cr, Fe and Co too low in energy beside many of their compounds, so one that has been made can seem unstable, most of all where that element is among its competing phases.", "r²SCAN can give a metal moments that are too large, or that the real one lacks, and can choose the wrong order."], "caution": "The crystal's structure or ground state is in some doubt; see the notes after the results.", "values": {"log_moment_slope_with_log_volume": 2.15, "hydrostatic_bulk_modulus_GPa": 184}, "structure": {"cell": {"a": 4.029, "b": 12.066, "c": 5.79}, "sites": [["V", "2a", 0, 0, 0], ["Co", "4l", 0, 0.5, 0.2462], ["Co", "8n", 0, 0.1652, 0.2477], ["Ga", "2d", 0, 0, 0.5], ["Ga", "4i", 0, 0.3351, 0], ["Ga", "4j", 0, 0.3332, 0.5]], "relaxed_in": "r²SCAN", "starting_structure": "a calculated one from the Alexandria database"}, "ground_state": {"method": "r²SCAN", "program": "dft", "energy_above_hull_meV_per_atom": 10, "magnetic_order": "antiferromagnetic"}, "notes_on_the_results": {"notes": ["With 2% less and more volume (steps of 0.02 in ln V), and the shape and atoms relaxed, in the same magnetic order, the pressure changes by +3.86 and −3.49 GPa, which is a bulk modulus of 184 GPa. Each 1% of volume changes a by 0.31%, b by 0.32% and c by 0.37%.", "The integral of the spin density's size, which is 0.55 μB per atom, changes by −4.22% when squeezed and by +4.37% when stretched, so d ln m/d ln V is 2.15.", "The remaining notes are on the crystal's structure and ground state.", "In its magnetic order, a distortion strains the crystal by up to 1.8%, which is averaged out in the structure that is given."]}, "run_times": {"this_property": ["r²SCAN relaxation in a fixed cell, 7 runs (24 atoms, 288 k-points, spin-polarised): from 69 s (2 steps) to 5.0 min (3 steps) on 16 vCPUs, summing to 15 min."]}}